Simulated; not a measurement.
{"material": "amorphous SiO₂/largely crystalline HfO₂ with an oxide layer of 50% Ca and 50% Po", "family": "dipole layers between amorphous silica and largely crystalline hafnia", "design": {"dopant": "Ca", "codopant": "Po", "share": 50}, "added_cations_1e14_per_cm2": {"Ca": 3.63, "Po": 3.63}, "method": "Learned potentials made this structure. NEP89 quenched the two films, and PET-MAD relaxed them, and then, with every mass set to 25 u, melted the middle of the stack at 5000 K, held it at 3200 K for 4.5 ps, cooled it to 1400 K in 9 ps and then to 100 K, and relaxed it. r²SCAN at 500 eV (PAW, Γ point, dipole correction) then relaxed it for up to 12 steps, towards 0.12 eV/Å. Atoms tagged 0 stayed where the potentials put them, and those tagged 2 moved as one body. The undoped stacks' and crystalline oxides' values were calculated beforehand in the DFT code, with the same PAW files. A threshold shift is the vacuum step of a blank, which is the same stack with a layer of HfO₂, less this stack's.", "check_against_measurements": "This method missed its check: for six elements, differences between mean shifts were 0.32 V off, where 0.25 was allowed and predicting no change gives 0.44. That supports a large change's direction, and not its size. The other quantities are unchecked. No measured shift was compared for Ca. No measured shift was compared for Po.", "limits": "There is no silicon channel, gate metal or fixed charge, and the layer was put at the interface by hand. The potentials have no explicit long-range electrostatics. PET-MAD's energies favour large dipoles more than r²SCAN's do, so it probably exaggerates differences between layers. The slab's free faces can set its gap. The melt's height is fixed by an assumed volume for each oxide, which the added thickness mostly repeats.", "note": "This is one small glass. Its step scatters from glass to glass by 0.6 to 1.2 V, depending on the layer, so only the mean of many is a prediction. A state's shares are as the DFT code divides it among the atoms, and another division would give other shares.", "zero_of_the_shifts": "The blank only adds HfO₂ to HfO₂, which should shift nothing, yet its vacuum step lies 0.26 ± 0.05 V from that of the stack with no layer, for an unknown cause. So the zero of these shifts is unsure by about that much, and those from the blank were mostly more negative than the measured ones.", "threshold_shift_of_all_cells_V": {"mean": -0.968, "standard_error": 0.074, "cells": 127, "mean_from_the_stack_with_no_layer": -0.707}, "r2SCAN": {"vacuum_step_hafnia_less_silica_eV": 0.372, "slab_gap_eV": 2.877, "highest_filled_state_shares": {"Si": 0.0, "O": 0.95, "Hf": 0.05, "Ca": 0.0, "Po": 0.0}, "lowest_empty_state_shares": {"Si": 0.04, "O": 0.51, "Hf": 0.02, "Ca": 0.02, "Po": 0.41}, "threshold_shift_V": -1.973, "largest_force_left_eV_per_angstrom": 0.599, "dopants": {"Ca": {"effective_coordination_number": 5.07, "oxygen_bond_angstrom": 2.387, "share_of_its_oxygens_on_Si": 0.56, "share_of_its_oxygens_on_Hf": 0.44}, "Po": {"effective_coordination_number": 3.56, "oxygen_bond_angstrom": 2.079, "share_of_its_oxygens_on_Si": 0.5, "share_of_its_oxygens_on_Hf": 0.29}}, "Si_O_Si_bridges": 40, "oxygens_on_one_Si": 16, "O_O_bonds": 0}, "structure_from_the_learned_potentials": {"cell_angstrom": [10.5, 10.5, 29.0], "elements": "Si Si Si Si O Si O O O O O O O O Si O Si O O O O Si Si O Si O Si Si O Si O Si O O Si O O Si Si O Si O O O Si O Si O O O O O O O O Si O O O Si O O O O O O Si O O O Si O O O O Hf Hf Hf O O Hf O Hf O Hf O O Hf O O Hf Hf O O Hf Hf O O Hf Hf O O O O Hf O O Hf O Hf O O Hf O O O O O O O Hf O O O O Hf Hf O O O O O Hf Hf O O O O O O O O Hf Hf O O Ca O O Ca O Po O Po O Po O Po O O Ca Ca O O", "tags": "10110101010010101001100110010000001010010001110011011111001011010101111012222222211112211112212111111122111221212121221211121121221112221212222211111111111111111111", "positions_angstrom": [[3.104, 10.437, 11.809], [0.029, 0.477, 6.298], [5.558, 1.27, 10.864], [1.214, 1.232, 9.894], [0.359, 4.674, 5.659], [9.361, 2.716, 11.106], [9.82, 3.483, 7.681], [6.904, 1.291, 11.708], [0.684, 6.24, 7.868], [0.054, 7.674, 9.847], [0.181, 1.954, 5.646], [3.672, 9.9, 7.95], [3.451, 9.333, 10.644], [10.15, 7.222, 5.67], [4.533, 3.886, 9.612], [7.643, 7.976, 5.748], [10.33, 6.199, 9.218], [6.54, 6.491, 7.546], [8.519, 3.264, 5.378], [5.502, 0.115, 9.708], [5.853, 9.547, 13.192], [5.299, 6.483, 8.557], [2.772, 0.63, 7.348], [4.383, 0.973, 11.954], [9.641, 8.25, 11.061], [7.267, 3.893, 7.6], [9.726, 9.904, 8.819], [2.395, 4.868, 16.17], [4.418, 3.445, 8.049], [9.18, 8.419, 6.174], [9.658, 9.838, 5.498], [4.358, 3.107, 6.479], [4.987, 6.878, 5.467], [2.139, 1.494, 8.576], [9.797, 5.54, 11.842], [1.559, 10.446, 6.506], [5.443, 7.077, 14.217], [0.732, 6.16, 6.238], [6.57, 6.749, 5.957], [5.141, 7.963, 9.278], [3.713, 6.039, 6.13], [9.44, 8.628, 7.793], [3.912, 6.239, 7.734], [5.446, 2.737, 10.257], [4.43, 9.446, 9.33], [5.102, 9.269, 15.716], [8.556, 4.02, 8.555], [9.779, 0.637, 7.742], [8.823, 6.843, 11.522], [9.208, 4.048, 12.091], [2.232, 6.563, 5.737], [0.244, 2.469, 10.244], [5.363, 5.351, 9.721], [4.68, 4.654, 12.948], [8.339, 3.1, 9.876], [8.546, 7.482, 15.506], [7.074, 5.351, 5.307], [8.817, 5.601, 8.878], [9.356, 1.467, 12.122], [9.993, 3.36, 6.069], [0.268, 5.304, 10.529], [1.996, 0.99, 11.285], [3.708, 4.437, 5.782], [0.589, 10.257, 9.612], [3.584, 1.677, 6.39], [1.135, 3.842, 16.307], [7.146, 3.866, 5.975], [3.172, 4.076, 10.451], [10.419, 8.735, 12.377], [8.811, 9.434, 10.188], [5.966, 8.549, 14.51], [5.812, 2.971, 5.745], [2.899, 3.101, 18.658], [0.855, 6.609, 23.64], [7.858, 6.608, 23.633], [4.358, 10.49, 22.163], [6.107, 2.654, 23.263], [7.858, 10.492, 22.164], [6.107, 4.125, 21.87], [9.61, 6.653, 21.677], [9.607, 2.654, 23.27], [2.82, 10.275, 18.188], [0.981, 9.498, 17.624], [2.8, 9.878, 13.266], [9.611, 1.415, 19.507], [6.109, 6.652, 21.677], [9.608, 4.125, 21.879], [6.072, 6.836, 19.457], [0.657, 5.376, 20.012], [4.618, 5.418, 20.093], [4.062, 8.727, 17.426], [7.858, 5.24, 22.16], [7.854, 3.802, 23.69], [9.516, 5.242, 17.979], [0.858, 5.242, 22.166], [7.744, 4.092, 18.374], [2.652, 6.498, 12.263], [9.518, 2.704, 17.851], [8.372, 1.596, 16.394], [2.532, 1.342, 19.572], [3.966, 4.399, 16.173], [5.687, 3.141, 18.605], [2.604, 1.405, 21.68], [2.606, 9.378, 21.879], [0.807, 4.095, 18.435], [0.815, 0.111, 19.835], [9.456, 0.118, 17.738], [0.856, 10.492, 22.166], [6.109, 1.402, 21.68], [7.803, 9.337, 18.374], [2.604, 6.656, 21.682], [7.912, 2.646, 19.801], [4.358, 5.24, 22.161], [6.306, 5.49, 17.846], [4.359, 6.607, 23.636], [0.743, 2.59, 19.767], [9.606, 9.376, 21.874], [4.358, 3.799, 23.688], [4.408, 0.679, 20.037], [6.108, 9.374, 21.873], [6.222, 1.462, 19.508], [7.627, 8.566, 14.618], [7.781, 5.408, 19.996], [0.857, 1.359, 23.641], [8.115, 5.993, 15.136], [9.599, 6.636, 19.523], [2.607, 2.654, 23.266], [5.822, 8.86, 18.675], [7.856, 9.05, 23.69], [0.854, 9.052, 23.691], [10.142, 7.746, 15.251], [2.158, 5.725, 14.799], [4.246, 4.667, 18.301], [2.606, 7.904, 23.267], [4.358, 9.049, 23.69], [0.858, 3.802, 23.693], [0.1, 5.814, 13.231], [7.858, 1.359, 23.64], [10.453, 8.15, 18.643], [4.357, 1.357, 23.635], [2.608, 4.126, 21.877], [9.607, 1.405, 21.683], [6.108, 7.902, 23.263], [9.606, 7.903, 23.263], [4.372, 6.931, 18.108], [2.278, 5.45, 17.71], [4.493, 0.743, 14.386], [7.909, 0.125, 20.042], [2.574, 2.151, 14.24], [4.894, 6.809, 12.089], [8.154, 7.965, 16.98], [0.916, 1.013, 14.155], [1.068, 0.064, 15.881], [1.228, 7.484, 13.873], [7.202, 1.027, 14.669], [7.876, 0.077, 13.011], [2.261, 8.271, 16.705], [2.758, 4.449, 12.555], [7.9, 7.855, 19.72], [6.916, 0.719, 17.67], [6.004, 5.123, 15.362], [9.659, 4.391, 15.349], [9.8, 2.062, 15.003], [7.575, 3.418, 16.342]]}, "structure_after_r2SCAN": {"cell_angstrom": [10.5, 10.5, 29.0], "elements": "Si Si Si Si O Si O O O O O O O O Si O Si O O O O Si Si O Si O Si Si O Si O Si O O Si O O Si Si O Si O O O Si O Si O O O O O O O O Si O O O Si O O O O O O Si O O O Si O O O O Hf Hf Hf O O Hf O Hf O Hf O O Hf O O Hf Hf O O Hf Hf O O Hf Hf O O O O Hf O O Hf O Hf O O Hf O O O O O O O Hf O O O O Hf Hf O O O O O Hf Hf O O O O O O O O Hf Hf O O Ca O O Ca O Po O Po O Po O Po O O Ca Ca O O", "tags": "10110101010010101001100110010000001010010001110011011111001011010101111012222222211112211112212111111122111221212121221211121121221112221212222211111111111111111111", "positions_angstrom": [[3.252, 10.429, 11.76], [0.029, 0.477, 6.298], [5.687, 1.242, 10.733], [1.26, 1.236, 9.916], [0.359, 4.674, 5.659], [9.487, 2.781, 11.094], [9.82, 3.483, 7.681], [7.094, 1.185, 11.444], [0.684, 6.24, 7.868], [0.092, 7.695, 9.823], [0.181, 1.954, 5.646], [3.672, 9.9, 7.95], [3.524, 9.336, 10.586], [10.15, 7.222, 5.67], [4.605, 3.873, 9.595], [7.643, 7.976, 5.748], [10.337, 6.205, 9.224], [6.54, 6.491, 7.546], [8.519, 3.264, 5.378], [5.565, 0.114, 9.561], [6.096, 9.321, 12.831], [5.299, 6.483, 8.557], [2.772, 0.63, 7.348], [4.555, 0.934, 11.865], [9.732, 8.289, 11.075], [7.267, 3.893, 7.6], [9.726, 9.904, 8.819], [2.633, 4.65, 15.841], [4.418, 3.445, 8.049], [9.18, 8.419, 6.174], [9.658, 9.838, 5.498], [4.358, 3.107, 6.479], [4.987, 6.878, 5.467], [2.139, 1.494, 8.576], [9.989, 5.581, 11.899], [1.559, 10.446, 6.506], [5.702, 7.014, 14.086], [0.732, 6.16, 6.238], [6.57, 6.749, 5.957], [5.193, 7.965, 9.254], [3.713, 6.039, 6.13], [9.44, 8.628, 7.793], [3.912, 6.239, 7.734], [5.556, 2.732, 10.189], [4.481, 9.443, 9.283], [5.319, 9.264, 15.4], [8.556, 4.02, 8.555], [9.779, 0.637, 7.742], [8.972, 6.859, 11.576], [9.37, 4.076, 12.133], [2.232, 6.563, 5.737], [0.366, 2.535, 10.231], [5.419, 5.347, 9.7], [4.983, 4.637, 12.749], [8.416, 3.143, 9.902], [8.772, 7.388, 15.223], [7.074, 5.351, 5.307], [8.817, 5.601, 8.878], [9.48, 1.481, 12.027], [9.993, 3.36, 6.069], [0.338, 5.32, 10.5], [2.114, 0.965, 11.255], [3.708, 4.437, 5.782], [0.573, 10.29, 9.628], [3.584, 1.677, 6.39], [1.314, 3.708, 15.835], [7.146, 3.866, 5.975], [3.244, 4.036, 10.41], [10.422, 8.937, 12.334], [8.807, 9.412, 10.16], [6.216, 8.507, 14.251], [5.812, 2.971, 5.745], [3.116, 2.766, 18.182], [1.055, 6.356, 23.203], [8.058, 6.356, 23.196], [4.558, 10.237, 21.726], [6.307, 2.402, 22.826], [8.057, 10.239, 21.727], [6.307, 3.872, 21.433], [9.81, 6.401, 21.24], [9.807, 2.402, 22.833], [3.007, 9.788, 17.91], [1.071, 9.31, 17.285], [2.994, 9.836, 13.213], [9.792, 1.193, 19.103], [6.309, 6.4, 21.24], [9.808, 3.873, 21.442], [6.255, 6.602, 19.044], [0.814, 5.107, 19.566], [4.818, 5.184, 19.652], [4.271, 8.468, 17.014], [8.058, 4.987, 21.723], [8.054, 3.55, 23.253], [9.707, 4.996, 17.532], [1.058, 4.989, 21.729], [7.934, 3.873, 17.98], [3.035, 6.571, 12.116], [9.687, 2.462, 17.46], [8.485, 1.416, 16.014], [2.735, 1.055, 19.141], [4.184, 4.139, 15.785], [5.908, 2.898, 18.18], [2.804, 1.153, 21.243], [2.806, 9.125, 21.442], [0.984, 3.833, 18.03], [0.968, -0.148, 19.303], [9.609, -0.174, 17.292], [1.056, 10.24, 21.729], [6.309, 1.15, 21.243], [7.94, 9.111, 17.983], [2.804, 6.404, 21.245], [8.114, 2.434, 19.41], [4.558, 4.988, 21.724], [6.484, 5.259, 17.437], [4.559, 6.354, 23.199], [0.956, 2.327, 19.353], [9.806, 9.124, 21.437], [4.558, 3.547, 23.251], [4.611, 0.456, 19.58], [6.308, 9.122, 21.436], [6.419, 1.247, 19.126], [7.864, 8.581, 14.469], [7.964, 5.202, 19.552], [1.057, 1.107, 23.204], [8.413, 5.948, 14.647], [9.762, 6.387, 19.1], [2.807, 2.401, 22.829], [5.967, 8.624, 18.239], [8.056, 8.798, 23.254], [1.054, 8.799, 23.254], [10.362, 7.844, 15.172], [2.552, 5.737, 14.626], [4.474, 4.372, 17.905], [2.806, 7.652, 22.83], [4.558, 8.796, 23.253], [1.058, 3.55, 23.256], [0.418, 5.822, 13.184], [8.058, 1.107, 23.202], [10.735, 7.822, 18.208], [4.557, 1.105, 23.198], [2.808, 3.874, 21.44], [9.807, 1.153, 21.246], [6.308, 7.65, 22.826], [9.806, 7.651, 22.826], [4.525, 6.676, 17.628], [2.495, 5.157, 17.392], [4.732, 0.783, 14.281], [8.103, -0.099, 19.609], [2.822, 2.129, 13.995], [5.241, 6.836, 11.922], [8.29, 7.589, 16.734], [1.191, 0.955, 14.025], [1.474, 0.249, 15.834], [1.624, 7.536, 14.04], [7.269, 0.946, 14.329], [8.075, 0.031, 12.72], [2.422, 8.158, 15.95], [3.034, 4.572, 12.458], [8.084, 7.664, 19.342], [7.08, 0.506, 17.278], [6.242, 5.003, 14.995], [9.791, 4.223, 14.967], [9.927, 1.866, 14.697], [7.758, 3.265, 15.935]]}, "run_times": ["melt and quench of 2 cells with the learned potential PET-MAD, 64 runs (164 atoms): 1,978 to 8,835 s each on 4 vCPUs (AMD EPYC, Intel Xeon).", "r²SCAN relaxation, 127 runs (164 atoms): 495 to 2,556 s each on 16 vCPUs (AMD EPYC, Intel Xeon).", "HSE06 single point, 4 runs (164 atoms): 1,406 to 2,789 s each on 16 vCPUs (Intel Xeon)."]}